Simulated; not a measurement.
{"formula": "Sr2Al2Br", "space_group": "R-3m", "property": "optical response and colour of a metal", "method": {"name": "r²SCAN+rVV10", "program": "dft", "known_error": "In our tests on 21 metals, its reflectance near 633 nm missed the measured one by 4 percentage points in the median, but by 19 to 28 in copper, TiN and AuAl₂, and in an earlier test by 38 in VN."}, "notes": ["The spectrum is that of independent particles, without local fields or spin–orbit coupling. The free electrons' damping isn't calculated, but taken as 0.1 eV. The transitions between bands are smeared by 0.1 eV, and their lifetimes, which would smooth peaks and dips, are left out.", "A reflectance is a flat surface's at normal incidence, and the colour is that of its mirror reflection in daylight. They and ε are means over polarisations. The film is free-standing and has that mean ε, and the sunlight is AM1.5G. The sphere is far smaller than the wavelength, and a value for a range is a mean over photon energy. The dip is the lowest clear local minimum from 390 to 750 nm, and its place is only rough.", "The lowest plasmon is taken as the first energy at which ε₁ rises through zero with an ε₂ under 2, or under 5 if that zero is sharp. The strongest peak of energy loss can lie far higher."], "values": {"unscreened_plasma_energy_of_free_electrons_eV": 2.26, "least_unscreened_plasma_energy_over_polarisations_eV": 1.56, "polarisation_of_plasmon_and_onset": "across c", "lowest_plasmon_eV": 6.93, "interband_onset_eV": null, "reflectance_percent": {"450 nm": 36, "550 nm": 45, "633 nm": 48, "650 nm": 47}, "permittivity_at_633_nm": {"ε1": 0.53, "ε2": 14}, "dip_in_reflectance": {"wavelength_nm": 470, "reflectance_percent": 36}, "interband_ε2": {"0.5 eV": 4.7, "0.75 eV": 3.5, "1 eV": 3.0, "1.25 eV": 9.7, "1.5 eV": 12, "2 eV": 13, "3 eV": 9.3, "5 eV": 3.6}, "colour_CIELAB": {"L*": 73, "a*": 0, "b*": 10, "C*": 10}, "sunlight_absorbed_by_an_opaque_piece_percent": 60, "daylight_through_a_10_nm_film_percent": 42, "width_of_hyperbolic_range_eV": 0.0, "absorption_of_a_small_sphere_in_water_um2_per_um3": {"400 to 700 nm": 20, "700 to 1350 nm": 3.8}, "mean_interband_ε2_from_800_to_2500_nm": 6.5}, "structure": {"cell": {"a": 4.488, "c": 25.677}, "sites": [["Sr", "6c", 0, 0, 0.4145], ["Al", "6c", 0, 0, 0.1706], ["Br", "3a", 0, 0, 0]], "relaxed_in": "r²SCAN+rVV10", "starting_structure": "a calculated one from the Alexandria database"}, "ground_state": {"method": "r²SCAN+rVV10", "program": "dft", "energy_above_hull_meV_per_atom": 0, "magnetic_order": "none"}, "notes_on_the_results": {"notes": ["The free electrons' plasma energy is 2.26 eV (2.5 across c and 1.6 along c). The plasmon is given for light polarised across c, where the crystal conducts best. That polarisation's ε₁ first rises through zero at 0.66 eV, but with an ε₂ of 5.0 that is too damped to count as a plasmon. The lowest zero that is sharp, or has little loss, is the plasmon at 6.93 eV. By axis, the lowest plasmons are: 6.93 eV (a zero at 0.66 eV is too damped) across c and 6.13 eV (a zero at 0.50 eV is too damped) along c.", "Up to 8 eV, the mean ε₂ of the transitions between bands has local peaks of 18 at 1.8 eV and 2.9 at 7.4 eV. For light polarised across c, the ε₂ of the transitions between bands is already over 1 at 0.3 eV, the lowest energy that is looked at, so no onset is given. A clear window, in which it stays under 1 just above the plasmon, is looked for only where the plasmon lies under 5 eV.", "At 633 nm, by axis, ε is −3.6 + 19i across c and 8.8 + 5.1i along c. Depending on the polarisation, it reflects 57% across c and 29% along c, a contrast of 28 points.", "The absorption of a small sphere of it in water has no strong, clear peak between 0.5 and 5 eV, but rises to 83 μm² per μm³ by 5 eV. The sphere's plasmon needs ε₁ near −3.5 and a small ε₂.", "From 3.70 eV to 4.77 eV, ε₁ is negative for one polarisation and positive for another, and that is the widest of several such stretches. But to count as hyperbolic it has to be larger in size than ε₂ in both, and no such range is 0.05 eV wide. Within that stretch it comes nearest at 4.56 eV, where ε is −0.87 + 3.5i across c and 0.59 + 5.4i along c."]}, "run_times": {"this_property": ["r²SCAN+rVV10 single point with independent-particle optics (5 atoms, 400 k-points, 69 bands, k·p interpolation between the k-points): 41 s on 4 vCPUs (Intel Xeon)."]}}